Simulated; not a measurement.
{"property": "core-level binding energies and their shifts (XPS)", "surface": "bare Si₀.₅Ge₀.₅(100), with buckled dimers (p(2×2))", "species": "AlMe3 (trimethylaluminium), after a reaction on the surface. It is split into C2H6Al (bonded to the surface's Ge and Si) and CH3 (bonded to the surface's Si). Within the adsorbate 1 Al–C bond opened.", "structure_from": "r²SCAN+rVV10 in our DFT code relaxed it, after a search with a learned potential. That search was for the whole adsorbate and met this product on the way, so other products may lie lower, and the barrier to it wasn't calculated. In that functional it lies at -2.45 eV from the clean slab and the free adsorbate.", "series": ["Core levels of the products of the adsorption of the methylaluminium chlorides on bare Si₀.₅Ge₀.₅(100), with buckled dimers (p(2×2)), changing the number of Cl", "Core levels of the products of the adsorption of compounds of Al on bare Si₀.₅Ge₀.₅(100), with buckled dimers (p(2×2)), changing the ligands", "Core levels of the products of the adsorption of the compounds MMe3 on bare Si₀.₅Ge₀.₅(100), with buckled dimers (p(2×2)), changing the central atom M", "Core levels of the products of the adsorption of AlMe3 on the bare (100) faces of group IV, changing the crystal", "Core levels of the products of the adsorption of AlMe3 on Si₀.₅Ge₀.₅(100), changing how the surface is ended"], "slab": "The slab was cut from the bulk crystal, with 7 atomic layers and an H-capped back. The lowest 2 layers and their H are held. Here its cell has 28 Si, 28 Ge, 25 H, Al and 3 C in all, on 1.22 nm², which makes 0.82 of the added species per nm². The alloy is one random arrangement, with each layer half Ge and every dimer Si–Ge, whereas Ge gathers at a real face.", "definition": "A binding energy is the energy that takes one electron out of that atom's core shell, with the other electrons relaxed and the nuclei held, as in the main line of an X-ray photoelectron spectrum (XPS). It counts from the clean face's vacuum level, with the substrate's own lines held where they are on the clean face, as spectra are aligned in practice. A measured spectrum counts from the sample's Fermi level, and so lies several eV lower, so it's the distances between the lines here, the substrate's included, that compare with one. A shift is this line less the other, so that a positive one is a higher binding energy. Its initial-state part is the change in the depth of the shell's Kohn–Sham level without a hole, and its final-state part is the rest, which is negative where the hole is better screened. Satellites, multiplets and vibrations are left out.", "method": "Plane-wave PAW DFT in VASP 6.6.1, in r²SCAN, HSE06 and PBEsol, all on that one structure, with a cutoff of 450 eV, real-space projectors, Gaussian smearing of 0.05 eV, a shifted 2×2 mesh, and the Coulomb kernel cut off across the vacuum. The PAW files are Si_GW, Ge_d, H, Al_GW and C. Each energy is the difference of two self-consistent total energies, with and without the hole (ΔSCF). The hole is spherical and has no spin, and the rest of the core is frozen. The runs have no spin. The electron leaves the slab. Our own classical correction turns the thin slab, with a hole in every cell, into a thick solid with one hole. It treats the hole as a charge in a layered dielectric (after Komsa and Pasquarello, Phys. Rev. Lett. 110, 095505, 2013), whose permittivity is the slab's own answer to a field in r²SCAN. With a hole the bands' fillings are held, with few or no empty bands, so VASP's warnings of too few bands and of their order are expected. The energy is minimised until a step gains under 3 meV, or for at most 16 steps (twice, if those still gain over 30), in PBEsol from the ground state's orbitals, and then in each other functional from the last one's. That aims at the state which grows out of the ground state, though where the hole pulls an empty level down, electrons can drift into it. Ge's 3d shell is in the valence, so a hole in its 3p shell stands in for one in 3d. HSE06 took one point of that mesh, plus r²SCAN's change from there to the whole mesh. Charges are Bader's, from critic2, and count the hole's own. They're only a rough guide to a shift, since a hole makes its atom's basin swell, and the border between two atoms of one element moves easily. So a species' gain of Bader electrons overstates what the hole draws from the slab, most of all where its atom is bonded to the surface. A bond here is a distance within about 0.4 Å of the sum of two covalent radii. For H that is 0.3 Å, so a line's fragment may be named without an H that bridges to the surface.", "scale": "The calculation gives only differences, so each functional is made to match one measured line of each element, which no shift depends on: Al 2p3/2 at 72.7 eV from the Fermi level in aluminium (as given by Preobrajenski et al., 2021), with HSE06 made to match r²SCAN on AlCl3 gas instead; C 1s at 290.84 eV in CH4 gas (as given by Wang and Chong, 2025); Si 2p3/2 at 107.1 eV in SiH4 gas (our estimate from the 107.3 eV that Ozaki et al., 2016 give for Si 2p, which we take for the doublet's centre); Ge 3d5/2 at 36.85 eV in GeH4 gas (our estimate from the unresolved doublet's 36.9 eV in Perry and Jolly, 1973, on a later calibration). ", "known_errors": "Our lab check was on bare and ended faces of Si, Ge, diamond and SiC, small organic molecules on Si and Ge, and bare III–V faces. r²SCAN missed 31 measured shifts between two lines of one element in one sample by 0.12 eV on average, or 25% of their mean size (HSE06 by 0.12 eV and PBEsol by 0.14 eV), and by 0.6 at most, and had the right sign in 24 of the 25 of 0.2 eV or more. It missed 6 distances between lines of unlike elements by 0.17 eV on average, or 0.06% (HSE06 by 0.16 eV and PBEsol by 0.24 eV), and by 0.3 at most. In a change of those from one species or surface to another it missed by 0.23 eV, or 25% of the changes' mean size. That met our own marks. It had no case like this one, with such a species on this sort of substrate, so these values' errors may be larger. The scale of Al is set in a metallic crystal, and carries over to other materials less well. On such scales r²SCAN's binding energies of gases were off from measurements by -0.1 to +0.1 eV for Sn, -1.2 to -0.3 eV for Ti, -1.1 to -0.3 eV for Cr, +0.3 to +0.4 eV for Fe and +0.2 to +0.9 eV for Co (at most 0.3%), and no other element was tested. A distance between such a line and another element's has that error too, and shifts between like compounds should be surer. On the molecules by which we chose the PAW files, r²SCAN's shifts differed on average from those of all-electron PySCF, whose whole core relaxes, by 0.15 eV for Al (6%; 6 molecules; 0.09 eV in the final-state part alone), 0.05 eV for C (1%; 10 molecules; 0.03 eV in the final-state part alone), 0.18 eV for Si (7%; 6 molecules; 0.11 eV in the final-state part alone) and 0.04 eV for Ge (1%; 5 molecules; 0.10 eV in the final-state part alone). In tests on a few insulators and semiconductors, a line moved by 0.03 eV on average and 0.16 at most with the holes twice as far apart, at the same coverage (21 holes, in PBEsol); by 0.03 eV on average and 0.10 at most with a thicker slab (9 holes, in PBEsol); by 0.01 eV on average and 0.08 at most with a finer k-mesh (15 holes, in PBEsol); by 0.03 eV on average and 0.13 at most with a cutoff of 600 eV and exact projectors (9 holes, in r²SCAN). Between our thin slabs of one compound, the distance of the substrate's own lines from each other varies by up to about 0.4 eV (0.7 in SrTiO₃). No shift of a surface species from a free molecule was checked against measurements, and such a one also has the error of the face's vacuum level. The lines are for this coverage, and include the field of the species in the other cells. In three PBEsol tests outside metals, a quarter of the coverage moved a line by 0.14 to 0.37 eV, or 14 to 27% of the species' change to the vacuum level. A line also depends on its structure: bonds 0.02 Å shorter moved one molecule's Hf 4f by 0.22 eV.", "substrate": {"about": "Its own lines are of a hole on one atom near the clean slab's middle, which is only 4 Å under its outermost atoms, moved by their initial-state shifts to the mean of that element's atoms there.", "binding_energy_eV": {"Si 2p3/2": {"r²SCAN": 104.21, "HSE06": 104.23, "PBEsol": 104.29}, "Ge 3d5/2": {"r²SCAN": 33.92, "HSE06": 33.94, "PBEsol": 33.93}}, "standard_deviation_of_those_atoms'_levels_in_r²SCAN_eV": {"Si": 0.13, "Ge": 0.08}, "electronic_permittivity_in_the_slab's_middle_in_r²SCAN": 14.4, "change_of_the_vacuum_level_from_the_clean_face's_in_r²SCAN_eV": -0.77}, "lines": [{"line": "Al 2p3/2", "atom": "Al1", "which_is": "Al in C2H6Al, bonded to 2 C, and to Ge and Si of the surface", "atoms_like_it_with_itself": 1, "bond_lengths_ang": {"C": [1.94, 2.28], "surface Ge": [2.4], "surface Si": [2.55]}, "height_over_the_clean_face's_outermost_heavy_atom_ang": 0.6, "binding_energy_eV": {"r²SCAN": 79.04, "HSE06": 79.04, "PBEsol": 78.82}, "shifts": [{"from": "free AlMe3's Al bonded to 3 C", "eV": {"r²SCAN": -0.3, "HSE06": -0.26, "PBEsol": -0.49}, "initial-state_part_in_r²SCAN_eV": 2.71, "final-state_part_in_r²SCAN_eV": -3.01}], "in_r²SCAN": {"bader_charge_without_and_with_the_hole_e": [2.07, 1.13], "species'_gain_of_bader_electrons_with_the_hole": 1.52, "correction_for_the_hole's_images_already_included_eV": 2.34}}, {"line": "C 1s", "atom": "C2", "which_is": "C in CH3, bonded to 3 H, and to Si of the surface", "atoms_like_it_with_itself": 1, "bond_lengths_ang": {"H": [1.09, 1.09, 1.09], "surface Si": [1.88]}, "height_over_the_clean_face's_outermost_heavy_atom_ang": 1.3, "binding_energy_eV": {"r²SCAN": 288.84, "HSE06": 288.81, "PBEsol": 288.83}, "shifts": [{"from": "free AlMe3's C bonded to 3 H and Al", "eV": {"r²SCAN": -0.61, "HSE06": -0.67, "PBEsol": -0.71}, "initial-state_part_in_r²SCAN_eV": 1.44, "final-state_part_in_r²SCAN_eV": -2.05}], "in_r²SCAN": {"bader_charge_without_and_with_the_hole_e": [-0.69, -1.39], "species'_gain_of_bader_electrons_with_the_hole": 0.25, "correction_for_the_hole's_images_already_included_eV": 2.54}}, {"line": "C 1s", "atom": "C3", "which_is": "C in C2H6Al, bonded to 3 H and Al, and to Si of the surface", "atoms_like_it_with_itself": 1, "bond_lengths_ang": {"H": [1.09, 1.1, 1.11], "Al": [2.28], "surface Si": [2.01]}, "height_over_the_clean_face's_outermost_heavy_atom_ang": 1.4, "binding_energy_eV": {"r²SCAN": 289.99, "HSE06": 289.96, "PBEsol": 289.9}, "shifts": [{"from": "free AlMe3's C bonded to 3 H and Al", "eV": {"r²SCAN": 0.54, "HSE06": 0.48, "PBEsol": 0.36}, "initial-state_part_in_r²SCAN_eV": 2.92, "final-state_part_in_r²SCAN_eV": -2.38}], "in_r²SCAN": {"bader_charge_without_and_with_the_hole_e": [-0.85, -1.49], "species'_gain_of_bader_electrons_with_the_hole": 0.36, "correction_for_the_hole's_images_already_included_eV": 2.5}}, {"line": "C 1s", "atom": "C4", "which_is": "C in C2H6Al, bonded to 3 H and Al", "atoms_like_it_with_itself": 1, "bond_lengths_ang": {"H": [1.09, 1.09, 1.1], "Al": [1.94]}, "height_over_the_clean_face's_outermost_heavy_atom_ang": 1.6, "binding_energy_eV": {"r²SCAN": 288.75, "HSE06": 288.77, "PBEsol": 288.74}, "shifts": [{"from": "free AlMe3's C bonded to 3 H and Al", "eV": {"r²SCAN": -0.7, "HSE06": -0.71, "PBEsol": -0.8}, "initial-state_part_in_r²SCAN_eV": 1.44, "final-state_part_in_r²SCAN_eV": -2.14}], "in_r²SCAN": {"bader_charge_without_and_with_the_hole_e": [-0.81, -1.44], "species'_gain_of_bader_electrons_with_the_hole": 0.35, "correction_for_the_hole's_images_already_included_eV": 2.58}}, {"line": "Si 2p3/2", "atom": "Si5", "which_is": "surface Si bonded to 3 Si and Ge, and to Al of the species", "atoms_like_it_with_itself": 1, "bond_lengths_ang": {"Si": [2.35, 2.39, 2.42], "Ge": [2.57], "species Al": [2.55]}, "height_over_the_clean_face's_outermost_heavy_atom_ang": -1.8, "binding_energy_eV": {"r²SCAN": 104.35, "HSE06": 104.37, "PBEsol": 104.41}, "shifts": [{"from": "the substrate's own line", "eV": {"r²SCAN": 0.14, "HSE06": 0.14, "PBEsol": 0.12}, "initial-state_part_in_r²SCAN_eV": 0.08, "final-state_part_in_r²SCAN_eV": 0.06}], "in_r²SCAN": {"bader_charge_without_and_with_the_hole_e": [-0.47, -1.44], "correction_for_the_hole's_images_already_included_eV": 2.26}}, {"line": "Ge 3d5/2", "atom": "Ge6", "which_is": "surface Ge bonded to 3 Si, and to Al of the species", "atoms_like_it_with_itself": 1, "bond_lengths_ang": {"Si": [2.42, 2.44, 2.57], "species Al": [2.4]}, "height_over_the_clean_face's_outermost_heavy_atom_ang": -0.3, "binding_energy_eV": {"r²SCAN": 33.87, "HSE06": 33.94, "PBEsol": 33.89}, "shifts": [{"from": "the substrate's own line", "eV": {"r²SCAN": -0.04, "HSE06": 0.0, "PBEsol": -0.03}, "initial-state_part_in_r²SCAN_eV": -0.06, "final-state_part_in_r²SCAN_eV": 0.02}], "in_r²SCAN": {"bader_charge_without_and_with_the_hole_e": [-0.78, -1.2], "correction_for_the_hole's_images_already_included_eV": 2.28}}, {"line": "Si 2p3/2", "atom": "Si7", "which_is": "surface Si bonded to Si and 2 Ge, and to C of the species", "atoms_like_it_with_itself": 1, "bond_lengths_ang": {"Si": [2.42], "Ge": [2.44, 2.53], "species C": [2.01]}, "height_over_the_clean_face's_outermost_heavy_atom_ang": -0.5, "binding_energy_eV": {"r²SCAN": 104.74, "HSE06": 104.77, "PBEsol": 104.78}, "shifts": [{"from": "the substrate's own line", "eV": {"r²SCAN": 0.53, "HSE06": 0.55, "PBEsol": 0.49}, "initial-state_part_in_r²SCAN_eV": 0.44, "final-state_part_in_r²SCAN_eV": 0.09}], "in_r²SCAN": {"bader_charge_without_and_with_the_hole_e": [0.49, -0.37], "correction_for_the_hole's_images_already_included_eV": 2.28}}, {"line": "Si 2p3/2", "atom": "Si8", "which_is": "surface Si bonded to 3 Ge, and to C of the species", "atoms_like_it_with_itself": 1, "bond_lengths_ang": {"Ge": [2.39, 2.39, 2.44], "species C": [1.88]}, "height_over_the_clean_face's_outermost_heavy_atom_ang": -0.4, "binding_energy_eV": {"r²SCAN": 104.35, "HSE06": 104.37, "PBEsol": 104.41}, "shifts": [{"from": "the substrate's own line", "eV": {"r²SCAN": 0.14, "HSE06": 0.14, "PBEsol": 0.12}, "initial-state_part_in_r²SCAN_eV": -0.04, "final-state_part_in_r²SCAN_eV": 0.18}], "in_r²SCAN": {"bader_charge_without_and_with_the_hole_e": [1.05, 0.02], "correction_for_the_hole's_images_already_included_eV": 2.3}}], "agreement_of_the_functionals": {"shifts_whose_sign_they_agree_on": 7, "shifts_whose_sign_they_disagree_on": 0, "other_shifts_within_0.1_eV_of_zero_in_one_or_more": 1, "their_mean_span": "0.10 eV, or 26% of the shifts' mean size"}, "clean_face's_top_atoms'_binding_energies_in_r²SCAN_eV": ["Ge bonded to Si and 2 Ge, 0.0 Å deep: 33.40", "Si bonded to 3 Ge, 0.9 Å deep: 104.36", "Ge bonded to 2 Si and Ge, 0.0 Å deep: 33.38", "Ge bonded to 3 Si, 0.1 Å deep: 33.32", "Si bonded to Si and 2 Ge, 0.9 Å deep: 104.31", "Si bonded to 2 Si and Ge, 0.9 Å deep: 104.28", "Ge bonded to Si and 3 Ge, 1.5 Å deep: 33.81", "Si bonded to Si and 3 Ge, 1.6 Å deep: 104.17"], "structure": {"about": "In Å, with z along the outward normal. The atoms with lines are numbered, and the rest of the species and the slab's nearest atoms follow.", "cell_ang": [[11.067, 0.0, 0.0], [0.0, 11.067, 0.0], [0.0, 0.0, 23.0]], "atoms": ["Al1 0.00 0.00 0.00", "C2 4.35 -2.03 0.68", "C3 -1.02 -1.90 0.76", "C4 -1.03 1.33 0.96", "Si5 0.30 -0.63 -2.45", "Ge6 2.20 0.22 -0.95", "Si7 -0.58 -2.46 -1.12", "Si8 3.90 -1.53 -1.07", "H 4.72 -1.17 1.25", "H 3.50 -2.46 1.21", "H 5.14 -2.79 0.65", "H -0.71 2.32 0.65", "H -0.80 1.23 2.03", "H -2.12 1.25 0.84", "H -1.93 -1.32 0.92", "H -0.25 -1.57 1.48", "H -1.21 -2.91 1.12", "Si 1.59 -2.02 -3.84", "Si -1.22 0.85 -3.57", "Ge 2.87 -3.31 -2.29", "Ge 5.67 -0.43 -2.23", "Si 2.98 2.11 -2.23", "Ge -2.56 -3.43 -2.15", "Ge 1.20 -4.19 -0.62", "Ge 6.68 1.33 -0.75", "Si 9.17 4.29 -1.54", "Si 8.36 2.24 -2.32", "Ge -1.23 -4.69 -3.76"]}, "run_times": ["the ground state of a slab in VASP, in PBEsol and then r²SCAN, with its answer to a field (85 atoms): 969 s on 16 vCPUs (AMD EPYC).", "the ground state of a slab in VASP, in PBEsol and then r²SCAN and then HSE06 (85 atoms): 1,186 s on 16 vCPUs (Intel Xeon).", "a core hole of a slab in VASP, in PBEsol and then r²SCAN, 8 runs (85 atoms): 311 to 532 s each on 16 vCPUs (AMD EPYC, Intel Xeon).", "a core hole of a slab in VASP, in PBEsol and then r²SCAN and then HSE06, 8 runs (85 atoms): 658 to 1,253 s each on 16 vCPUs (AMD EPYC, Intel Xeon)."]}